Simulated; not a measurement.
{"formula": "Li7NpS6", "space_group": "R3", "property": "magnetic ground state among collinear orders", "method": {"name": "r²SCAN", "program": "dft", "known_error": "On compounds of Ce, Yb and the actinides in our tests, it told rightly whether a magnet has a net moment or is an antiferromagnet in 29 of 41, and gave moments to 30 of 43 that have no magnetic order."}, "notes": ["The moments are spins alone, and a site's is that within a sphere whose radius is about 0.4 of its atom's shortest bond.", "A label such as S1 counts that element's sites, in the structure's order.", "The values with spin–orbit coupling rest on a further run, with no atom moved and the spins started along c. All the others leave it out. A small change in an actinide's spin doesn't show that the coupling matters little.", "A partly filled 5f shell has several states in r²SCAN, and a calculation can end in one that is up to 0.1 eV per atom above the lowest, with another gap and another ranking of the magnetic orders.", "The moments on neptunium are the spins alone, without the orbital moment, which opposes the spin and is usually as large or larger. The real moments on neptunium, and their order, may be quite different, or they may vanish.", "r²SCAN puts the filled 5f levels of neptunium too high and the empty ones too low, so the real gap may be much wider than r²SCAN's.", "With spin–orbit coupling a gap in r²SCAN is usually too narrow, so it needn't be nearer the real one than the gap without."], "caution": "Some of these results are doubtful; see the notes after them.", "structure": {"cell": {"a": 6.924, "c": 18.741}, "sites": [["Li", "3a", 0, 0, 0], ["Li", "9b", 0.0049, 0.7096, 0.5545], ["Li", "9b", 0.0091, 0.3691, 0.458], ["Np", "3a", 0, 0, 0.3396], ["S", "9b", 0.034, 0.6766, 0.0886], ["S", "9b", 0.0401, 0.3428, 0.9243]], "relaxed_in": "r²SCAN", "starting_structure": "a calculated one from the Alexandria database"}, "values": {"magnetic_order": "ferromagnetic", "kind_of_order_is_decided_in_this_method": false, "net_moment_μB_per_formula_unit": 2.0, "magnetisation_T": 0.09, "site_moments_μB": {"Np": 2.34, "S1": -0.07, "S2": -0.07}, "with_spin_orbit": {"sizes_of_spin_moments_μB": {"Np": 2.17}, "net_spin_moment_μB_per_formula_unit": 1.91}, "without_it_on_the_same_k_points": {"sizes_of_spin_moments_μB": {"Np": 2.34}, "net_spin_moment_μB_per_formula_unit": 2.0}, "list_of_orders": [{"order": "parallel spins", "energy_meV_per_magnetic_atom": 0}, {"order": "spins opposed in 2/3 of the Np–Np pairs at 6.92 Å and 1/3 at 7.42 Å", "energy_meV_per_magnetic_atom": 0.3}, {"order": "spins opposed in 2/3 of the Np–Np pairs at 6.92 Å and 2/3 at 7.42 Å", "energy_meV_per_magnetic_atom": 0.6}, {"order": "spins opposed in none of the Np–Np pairs at 6.92 Å and all at 7.42 Å", "energy_meV_per_magnetic_atom": 1.3}]}, "ground_state": {"method": "r²SCAN", "program": "dft", "energy_above_hull_meV_per_atom": 58}, "notes_on_the_results": {"notes": ["By their coarse meshes of k-points, the list's energies can be several meV off.", "The magnetic order is undecided, since the lowest states are too close to rank with confidence. One of them has opposed spins and no net moment, and the values are for another.", "This is the lowest state found from five collinear starts. The list's distances and energies, per Np, are from rougher runs with fewer k-points, on the structure relaxed from parallel spins. With the full k-points, and relaxed only where that promised a gain, the best other state lies 0.3 meV per Np higher. The gap depends on the order: in r²SCAN and on the same k-points, another state, with opposed spins and no net moment, has a gap that is 0.06 eV wider. The list leaves out the state without moments, which lies at +1003.", "A run with spin–orbit coupling can settle in several states, so it was started both afresh and from the saved density of a run without the coupling. The start from the density gives the values with the coupling, since it ended 165 meV per Np atom below the fresh start, which had no gap, or one under 0.05 eV. These starts can't rule out a still lower state. Each run that read the density was on the DFT code, and its time includes a repeat of the run that saved it."]}}